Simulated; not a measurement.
{"formula": "RbBi2Br7", "space_group": "P-1", "property": "infrared spectrum", "method": {"name": "r²SCAN+rVV10, from the harmonic vibrations at Γ and the Born charges, with the response to a field in r²SCAN", "program": "dft", "known_error": "In our tests of r²SCAN on 200 measured infrared and Raman lines of 41 crystals, half of the frequencies were within 1.6% and nine in ten within 7%, soft ones worst, but no intensity was compared with a measurement."}, "notes": ["By symmetry, the optical modes are 30Ag, seen in Raman spectra alone; and 27Au, seen in infrared spectra alone.", "Only a few kinds of bond are examined in naming a mode's motion, so it may also stretch others.", "The lines are at their harmonic, transverse frequencies. Stability away from Γ wasn't calculated. Intensities are areas, averaged over directions and for a mole of the formula as it's written. A relative one has the largest as 100, and is null where symmetry forbids the line. Only the main shares of the kinetic energy are given.", "The values leave out spin–orbit coupling.", "The remaining notes are on the crystal's structure and ground state.", "Without spin–orbit coupling, the gap in r²SCAN+rVV10 of a compound of Pb, Bi or Po can be far wider than the real one, as it is in PbTe and Bi₂Te₃.", "With spin–orbit coupling a gap in r²SCAN+rVV10 is usually too narrow, so it needn't be nearer the real one than the gap without."], "structure": {"cell": {"a": 7.459, "b": 9.521, "c": 10.451, "alpha": 75.66, "beta": 84.46, "gamma": 76.63}, "sites": [["Rb", "2i", 0.1072, 0.1397, 0.1963], ["Bi", "2i", 0.1897, 0.292, 0.5663], ["Bi", "2i", 0.3715, 0.643, 0.1224], ["Br", "2i", -0.0057, 0.7809, 0.1599], ["Br", "2i", 0.135, 0.6244, 0.5713], ["Br", "2i", 0.2263, 0.0092, 0.5561], ["Br", "2i", 0.2481, 0.4881, 0.947], ["Br", "2i", 0.382, 0.876, 0.9208], ["Br", "2i", 0.3872, 0.3417, 0.328], ["Br", "2i", 0.4541, 0.7987, 0.2986]], "relaxed_in": "r²SCAN+rVV10", "starting_structure": "a calculated one from the Materials Project"}, "values": {"infrared_active_lines": 27, "strongest_line_cm-1": 131, "its_intensity_km_per_mol": 213, "total_intensity_km_per_mol": 1407, "highest_polar_longitudinal_frequency_cm-1": 206, "lines": [{"frequency_cm-1": 22, "symmetry": "Ag", "relative_intensity": null, "raman_active": true, "kinetic_energy": "Br 62%, Bi 21%, Rb 17%"}, {"frequency_cm-1": 27, "symmetry": "Au", "relative_intensity": 4, "raman_active": false, "kinetic_energy": "Br 59%, Bi 22%, Rb 19%"}, {"frequency_cm-1": 28, "symmetry": "Ag", "relative_intensity": null, "raman_active": true, "kinetic_energy": "Br 64%, Bi 32%"}, {"frequency_cm-1": 30, "symmetry": "Ag", "relative_intensity": null, "raman_active": true, "kinetic_energy": "Rb 68%, Br 25%"}, {"frequency_cm-1": 31, "symmetry": "Au", "relative_intensity": 0, "raman_active": false, "kinetic_energy": "Br 56%, Bi 40%"}, {"frequency_cm-1": 34, "symmetry": "Au", "relative_intensity": 1, "raman_active": false, "kinetic_energy": "Br 57%, Rb 36%"}, {"frequency_cm-1": 35, "symmetry": "Ag", "relative_intensity": null, "raman_active": true, "kinetic_energy": "Br 58%, Bi 22%, Rb 20%"}, {"frequency_cm-1": 37, "symmetry": "Ag", "relative_intensity": null, "raman_active": true, "kinetic_energy": "Br 51%, Rb 27%, Bi 22%"}, {"frequency_cm-1": 38, "symmetry": "Ag", "relative_intensity": null, "raman_active": true, "kinetic_energy": "Br 70%, Rb 15%"}, {"frequency_cm-1": 39, "symmetry": "Au", "relative_intensity": 5, "raman_active": false, "kinetic_energy": "Br 43%, Rb 34%, Bi 23%"}, {"frequency_cm-1": 41, "symmetry": "Au", "relative_intensity": 16, "raman_active": false, "kinetic_energy": "Rb 44%, Br 41%, Bi 16%"}, {"frequency_cm-1": 44, "symmetry": "Ag", "relative_intensity": null, "raman_active": true, "kinetic_energy": "Bi 42%, Br 36%, Rb 22%"}, {"frequency_cm-1": 44, "symmetry": "Au", "relative_intensity": 3, "raman_active": false, "kinetic_energy": "Rb 56%, Br 31%"}, {"frequency_cm-1": 46, "symmetry": "Ag", "relative_intensity": null, "raman_active": true, "kinetic_energy": "Br 54%, Bi 30%, Rb 16%"}, {"frequency_cm-1": 47, "symmetry": "Au", "relative_intensity": 2, "raman_active": false, "kinetic_energy": "Br 80%, Rb 15%"}, {"frequency_cm-1": 50, "symmetry": "Ag", "relative_intensity": null, "raman_active": true, "kinetic_energy": "Rb 60%, Br 30%"}, {"frequency_cm-1": 50, "symmetry": "Au", "relative_intensity": 3, "raman_active": false, "kinetic_energy": "Br 74%"}, {"frequency_cm-1": 52, "symmetry": "Au", "relative_intensity": 0, "raman_active": false, "kinetic_energy": "Br 81%"}, {"frequency_cm-1": 53, "symmetry": "Ag", "relative_intensity": null, "raman_active": true, "kinetic_energy": "Br 70%, Rb 17%"}, {"frequency_cm-1": 54, "symmetry": "Au", "relative_intensity": 13, "raman_active": false, "kinetic_energy": "Br 67%, Rb 23%"}, {"frequency_cm-1": 56, "symmetry": "Ag", "relative_intensity": null, "raman_active": true, "kinetic_energy": "Br 51%, Bi 33%, Rb 16%"}, {"frequency_cm-1": 59, "symmetry": "Ag", "relative_intensity": null, "raman_active": true, "kinetic_energy": "Br 75%, Bi 21%"}, {"frequency_cm-1": 60, "symmetry": "Ag", "relative_intensity": null, "raman_active": true, "kinetic_energy": "Br 55%, Bi 43%"}, {"frequency_cm-1": 60, "symmetry": "Au", "relative_intensity": 15, "raman_active": false, "kinetic_energy": "Br 83%"}, {"frequency_cm-1": 61, "symmetry": "Au", "relative_intensity": 17, "raman_active": false, "kinetic_energy": "Br 70%, Bi 22%"}, {"frequency_cm-1": 63, "symmetry": "Ag", "relative_intensity": null, "raman_active": true, "kinetic_energy": "Br 79%, Bi 20%"}, {"frequency_cm-1": 68, "symmetry": "Au", "relative_intensity": 7, "raman_active": false, "kinetic_energy": "Br 81%, Bi 16%"}, {"frequency_cm-1": 69, "symmetry": "Ag", "relative_intensity": null, "raman_active": true, "kinetic_energy": "Br 89%"}, {"frequency_cm-1": 70, "symmetry": "Ag", "relative_intensity": null, "raman_active": true, "kinetic_energy": "Br 92%"}, {"frequency_cm-1": 73, "symmetry": "Au", "relative_intensity": 47, "raman_active": false, "kinetic_energy": "Br 79%, Bi 19%"}, {"frequency_cm-1": 75, "symmetry": "Ag", "relative_intensity": null, "raman_active": true, "kinetic_energy": "Br 93%"}, {"frequency_cm-1": 77, "symmetry": "Au", "relative_intensity": 6, "raman_active": false, "kinetic_energy": "Br 91%"}, {"frequency_cm-1": 78, "symmetry": "Ag", "relative_intensity": null, "raman_active": true, "kinetic_energy": "Br 83%, Bi 17%"}, {"frequency_cm-1": 89, "symmetry": "Ag", "relative_intensity": null, "raman_active": true, "kinetic_energy": "Br 84%, Bi 15%", "motion": "stretches Bi–Br"}, {"frequency_cm-1": 89, "symmetry": "Au", "relative_intensity": 48, "raman_active": false, "kinetic_energy": "Br 91%", "motion": "stretches Bi–Br"}, {"frequency_cm-1": 91, "symmetry": "Ag", "relative_intensity": null, "raman_active": true, "kinetic_energy": "Br 96%", "motion": "stretches Bi–Br"}, {"frequency_cm-1": 94, "symmetry": "Au", "relative_intensity": 21, "raman_active": false, "kinetic_energy": "Br 86%", "motion": "stretches Bi–Br"}, {"frequency_cm-1": 98, "symmetry": "Ag", "relative_intensity": null, "raman_active": true, "kinetic_energy": "Br 82%, Bi 18%", "motion": "stretches Bi–Br"}, {"frequency_cm-1": 104, "symmetry": "Au", "relative_intensity": 17, "raman_active": false, "kinetic_energy": "Br 74%, Bi 26%", "motion": "stretches Bi–Br"}, {"frequency_cm-1": 110, "symmetry": "Au", "relative_intensity": 43, "raman_active": false, "kinetic_energy": "Br 77%, Bi 23%", "motion": "stretches Bi–Br"}, {"frequency_cm-1": 110, "symmetry": "Ag", "relative_intensity": null, "raman_active": true, "kinetic_energy": "Br 76%, Bi 24%", "motion": "stretches Bi–Br"}, {"frequency_cm-1": 116, "symmetry": "Au", "relative_intensity": 65, "raman_active": false, "kinetic_energy": "Br 60%, Bi 40%", "motion": "stretches Bi–Br"}, {"frequency_cm-1": 116, "symmetry": "Ag", "relative_intensity": null, "raman_active": true, "kinetic_energy": "Br 70%, Bi 29%", "motion": "stretches Bi–Br"}, {"frequency_cm-1": 130, "symmetry": "Ag", "relative_intensity": null, "raman_active": true, "kinetic_energy": "Br 89%", "motion": "stretches Bi–Br"}, {"frequency_cm-1": 131, "symmetry": "Au", "relative_intensity": 100, "raman_active": false, "kinetic_energy": "Br 84%, Bi 16%", "motion": "stretches Bi–Br"}, {"frequency_cm-1": 134, "symmetry": "Au", "relative_intensity": 32, "raman_active": false, "kinetic_energy": "Br 75%, Bi 25%", "motion": "stretches Bi–Br"}, {"frequency_cm-1": 140, "symmetry": "Ag", "relative_intensity": null, "raman_active": true, "kinetic_energy": "Br 70%, Bi 29%", "motion": "stretches Bi–Br"}, {"frequency_cm-1": 145, "symmetry": "Ag", "relative_intensity": null, "raman_active": true, "kinetic_energy": "Br 87%", "motion": "stretches Bi–Br"}, {"frequency_cm-1": 146, "symmetry": "Au", "relative_intensity": 53, "raman_active": false, "kinetic_energy": "Br 91%", "motion": "stretches Bi–Br"}, {"frequency_cm-1": 152, "symmetry": "Ag", "relative_intensity": null, "raman_active": true, "kinetic_energy": "Br 81%, Bi 19%", "motion": "stretches Bi–Br"}, {"frequency_cm-1": 154, "symmetry": "Au", "relative_intensity": 32, "raman_active": false, "kinetic_energy": "Br 72%, Bi 28%", "motion": "stretches Bi–Br"}, {"frequency_cm-1": 161, "symmetry": "Au", "relative_intensity": 77, "raman_active": false, "kinetic_energy": "Br 82%, Bi 18%", "motion": "stretches Bi–Br"}, {"frequency_cm-1": 168, "symmetry": "Ag", "relative_intensity": null, "raman_active": true, "kinetic_energy": "Br 77%, Bi 23%", "motion": "stretches Bi–Br"}, {"frequency_cm-1": 190, "symmetry": "Au", "relative_intensity": 17, "raman_active": false, "kinetic_energy": "Br 79%, Bi 21%", "motion": "stretches Bi–Br"}, {"frequency_cm-1": 194, "symmetry": "Ag", "relative_intensity": null, "raman_active": true, "kinetic_energy": "Br 76%, Bi 24%", "motion": "stretches Bi–Br"}, {"frequency_cm-1": 197, "symmetry": "Ag", "relative_intensity": null, "raman_active": true, "kinetic_energy": "Br 78%, Bi 22%", "motion": "stretches Bi–Br"}, {"frequency_cm-1": 198, "symmetry": "Au", "relative_intensity": 15, "raman_active": false, "kinetic_energy": "Br 77%, Bi 23%", "motion": "stretches Bi–Br"}]}, "ground_state": {"method": "r²SCAN+rVV10", "program": "dft", "energy_above_hull_meV_per_atom": 6, "magnetic_order": "none"}, "notes_on_the_results": {"notes": ["The Born charges, as means over directions and each element's atoms, are 1.38 for Rb, 4.33 for Bi and −1.43 for Br. A line's dipole needn't follow from the mean Born charges, since their principal values run from −3.41 to −0.40 for Br."]}, "run_times": {"this_property": ["r²SCAN+rVV10 finite-difference Γ-point phonons with their ground state (20 atoms, 18 k-points): 5.2 min on 16 vCPUs (Intel Xeon).", "r²SCAN DFPT permittivity and Born charges with their ground state (20 atoms, 18 k-points, further k-points of its own for the field's response): 46 s on 16 vCPUs (Intel Xeon).", "Together these used 96 vCPU-minutes."]}}